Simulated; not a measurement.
{"formula": "NbV2Sn", "space_group": "Ama2", "property": "orbital make-up of the electronic states", "method": {"name": "r²SCAN, with Löwdin's projections of the states", "program": "our DFT code", "known_error": "In our tests on 61 crystals, our DFT code and VASP agreed within 0.05 eV on a centre and 1 point on a share nine times in ten, but another choice of orbitals often changes a share by 10 to 60% of itself, and typically moves a centre by 0.1 eV, or by 0.3 for an early metal's d and 0.7 for a metal's p."}, "notes": ["Our DFT code projects the states on free atoms' orbitals, made orthogonal by Löwdin's method, and our own script averages over energy, so counts and shares are approximate.", "A shell's centre is the mean energy of the middle 80% of its filled states, over all its element's atoms, and its marks are the means around their 10% and 90% points. Its count includes its share of the bonds, so a formally empty shell has one too.", "Energies are from the Fermi level, and states are counted down to −17 eV. A shell may have gaps between its marks, so its centre is a mean and needn't be a level. Weight in a distant band can pull a mark far out, and the centre too.", "Densities of states are of both spins, and are converged to about 5%, except beside narrow peaks and in dips. Those at the Fermi level are averaged over about 0.1 eV, so beside a steep edge they take in its tail.", "The rest of the states lies in shells that aren't named, such as most elements' outer s, or in no orbital, as between the atoms. Most metals' empty p shells aren't projected on, so their neighbours' counts and shares take in part of that weight.", "These states are calculated without spin–orbit coupling, which would split Sn 5p.", "The remaining notes are on the crystal's structure and ground state.", "r²SCAN can give a metal moments that are too large, or that the real one lacks, and can choose the wrong order."], "caution": "The crystal's structure or ground state is in some doubt; see the notes after the results.", "structure": {"cell": {"a": 5.103, "b": 7.195, "c": 7.282}, "sites": [["Nb", "4b", 0.25, 0.122, 0], ["V", "4a", 0, 0, 0.3615], ["V", "4b", 0.25, 0.3678, 0.2568], ["Sn", "4b", 0.25, 0.237, 0.6221]], "relaxed_in": "r²SCAN", "starting_structure": "a calculated one from the Open Quantum Materials Database"}, "values": {"filled_shells": {"Nb 4d": {"electrons_per_atom": 4.5, "centre_eV": -1.93, "lower_mark_eV": -4.5, "upper_mark_eV": -0.4}, "V 3d": {"electrons_per_atom": 3.9, "centre_eV": -1.46, "lower_mark_eV": -3.3, "upper_mark_eV": -0.3}, "Sn 5s": {"electrons_per_atom": 1.3, "centre_eV": -8.5, "lower_mark_eV": -9.3, "upper_mark_eV": -5.8}, "Sn 5p": {"electrons_per_atom": 3.1, "centre_eV": -3.34, "lower_mark_eV": -5.0, "upper_mark_eV": -1.2}}, "states_at_the_fermi_level_per_eV_per_atom": 0.75, "mean_states_per_eV_per_atom_in_ranges_from_the_fermi_level": {"−1.5 to 0 eV": 1.14, "−0.3 to 0 eV": 0.9, "0 to 0.3 eV": 0.7, "0 to 1.5 eV": 0.77}, "shares_at_the_fermi_level_percent": {"V 3d": 60, "Nb 4d": 26, "Sn 5p": 5, "Sn 5s": 1, "the rest": 8}, "states_at_the_fermi_level_per_eV_per_atom_of_its_element": {"Nb 4d": 0.78, "V 3d": 0.91, "Sn 5s": 0.018, "Sn 5p": 0.16}}, "ground_state": {"method": "r²SCAN", "program": "our DFT code", "energy_above_hull_meV_per_atom": 44, "magnetic_order": "ferrimagnetic"}, "notes_on_the_results": {"notes": ["Within 1.5 eV of the Fermi level the density of states, per eV and atom and averaged over about 0.1 eV, is highest (1.47) at −1.45 eV. It stays above half of that from −2.12 to +0.03 eV, which reaches beyond those 1.5 eV. Within 1.5 eV of the Fermi level it is lowest (0.63) at +0.60 eV.", "The remaining notes are on the crystal's structure and ground state.", "In its magnetic order, a distortion strains the crystal by up to 0.3% and shifts atoms by up to 0.05 Å, which is averaged out in the structure that is given."]}, "run_times": {"this_property": ["Our DFT code, r²SCAN single point with density of states (8 atoms, 7×7×7 k-mesh, 13×13×13 k-mesh for the density of states, spin-polarised): 2.9 min on 16 vCPUs (AMD EPYC)."]}}